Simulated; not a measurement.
{"formula": "GeAsSe", "space_group": "C2/m", "property": "effective masses", "method": {"name": "r²SCAN+rVV10 without spin–orbit coupling or phonons, as the bare bands' conductivity masses, averaged over each edge's carriers at 300 K", "program": "The DFT code and BoltzTraP2 26.3.1", "known_error": "In our tests against HSE06 with spin–orbit coupling, r²SCAN's mean masses were 8% off for the electrons of 12 semiconductors and 13% off for the holes of nine, which were mostly too light."}, "notes": ["The layers lie in the bc plane.", "A carrier's mass is the harmonic mean over directions.", "The distance to the next band is the least at one k-point, among the states within 0.1 eV of the edge.", "Coordinates of k are in the reciprocal axes of the conventional cell."], "caution": "Some of these results are doubtful; see the notes after them.", "values": {"electron_mass_mₑ": 0.45, "electron_masses_by_direction_mₑ": {"along b": 0.32, "at 19° from the normal to the ab plane": 0.35, "at 19° from a": 1.3}, "electron_mass_within_layers_mₑ": 0.36, "electron_density_of_states_mass_mₑ": 1.6, "effective_density_of_conduction_states_at_300_K_per_cm3": 5e+19, "conduction_bottom_at": "near k = (0.55, 0, 0.21)", "distance_to_the_next_conduction_band_eV": 0.69, "hole_mass_mₑ": 0.49, "hole_masses_by_direction_mₑ": {"along b": 0.19, "at 21° from a": 1.9, "at 21° from the normal to the ab plane": 2.6}, "hole_mass_within_layers_mₑ": 0.36, "hole_density_of_states_mass_mₑ": 1.3, "effective_density_of_valence_states_at_300_K_per_cm3": 3.9e+19, "valence_top_at": "near k = (0.83, 0, 0.39)", "distance_to_the_next_valence_band_eV": 0.04}, "structure": {"cell": {"a": 11.511, "b": 3.84, "c": 6.773, "beta": 93.78}, "sites": [["Ge", "4i", 0.0514, 0, 0.2916], ["As", "4i", 0.4003, 0, 0.9192], ["Se", "4i", 0.1454, 0, 0.6151]], "relaxed_in": "r²SCAN+rVV10", "starting_structure": "a calculated one from the Alexandria database"}, "ground_state": {"method": "r²SCAN+rVV10", "program": "dft", "energy_above_hull_meV_per_atom": 59, "magnetic_order": "none"}, "notes_on_the_results": {"notes": ["The conduction band comes within 0.02 eV of its bottom at a point near k = (0.57, 0.48, 0.47) too.", "HSE06 puts the conduction bottom near k = (0.62, 0, 0.21), so the electrons' masses may differ from these.", "HSE06 puts the valence top at zone-boundary point k = (1, 0, −0.5), so the holes' masses may differ from these.", "The remaining notes are on the crystal's structure and ground state.", "The crystal lies 59 meV per atom above another structure of this formula, a measured one (COD 1524563) in space group Pnna.", "At its size, the gap in r²SCAN+rVV10 is typically 20 to 40% too narrow, by our tests, and can be under half the real one."]}, "run_times": {"this_property": ["r²SCAN+rVV10 single point with band energies, 2 runs (6 atoms, 162 k-points): 9 s (bands at 2 k-points) and 11 s (bands at 112 k-points) on 4 vCPUs (AMD EPYC).", "r²SCAN+rVV10 single point with band energies, 4 runs (6 atoms, 162 k-points): from 6 s (bands at 320 k-points) to 9 s (bands at 284 k-points) on 16 vCPUs (AMD EPYC), summing to 30 s.", "BoltzTraP2, band interpolation and Boltzmann transport (6 atoms, 3 bands, 619 irreducible k-points): 8 s on 4 vCPUs (AMD EPYC).", "Together these used 9.9 vCPU-minutes."]}}